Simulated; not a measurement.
{"formula": "Na3PaPu2Te6", "space_group": "C2/m", "property": "orbital make-up of the electronic states", "method": {"name": "r²SCAN+rVV10, with Löwdin's projections of the states", "program": "our DFT code", "known_error": "In our tests on 61 crystals, our DFT code and VASP agreed within 0.05 eV on a centre and 1 point on a share nine times in ten, but another choice of orbitals often changes a share by 10 to 60% of itself, and typically moves a centre by 0.1 eV, or by 0.3 for an early metal's d and 0.7 for a metal's p."}, "notes": ["Our DFT code projects the states on free atoms' orbitals, made orthogonal by Löwdin's method, and our own script averages over energy, so counts and shares are approximate.", "A shell's centre is the mean energy of the middle 80% of its filled states, over all its element's atoms, and its marks are the means around their 10% and 90% points. Its count includes its share of the bonds, so a formally empty shell has one too.", "Energies are from the Fermi level, and states are counted down to −12 eV, or −17 for Pa 6d, Pu 6d, Te 5s and Te 5p. A shell may have gaps between its marks, so its centre is a mean and needn't be a level. Weight in a distant band can pull a mark far out, and the centre too.", "In reality the 5f states of Pa and Pu are much changed by spin–orbit coupling and by correlation, which are left out, so their figures are only a rough guide.", "Densities of states are of both spins, and are converged to about 5%, except beside narrow peaks and in dips. Those at the Fermi level are averaged over about 0.1 eV, so beside a steep edge they take in its tail.", "The rest of the states lies in shells that aren't named, such as most elements' outer s, or in no orbital, as between the atoms. Most metals' empty p shells aren't projected on, so their neighbours' counts and shares take in part of that weight.", "The d shells of Pa and Pu are wide enough to take in part of the neighbours' states, so their weight in the filled states and at the Fermi level can be too high.", "These states are calculated without spin–orbit coupling, which would split Te 5p.", "The remaining notes are on the crystal's structure and ground state.", "Few compounds of Pa have been made, so a missing competing phase is likelier than usual.", "A partly filled 5f shell has several states in r²SCAN, and a calculation can end in one that is up to 0.1 eV per atom above the lowest, with another gap and another ranking of the magnetic orders. In our tests, r²SCAN's volumes for metals with moments on uranium, plutonium or americium ran from 6% too small to 15% too large.", "DFT can miss strong correlation in the 5f bands of protactinium and plutonium, so the real states at the Fermi level may be quite different.", "r²SCAN+rVV10 can give a metal moments that are too large, or that the real one lacks, and can choose the wrong order."], "caution": "The crystal's structure or ground state is in some doubt; see the notes after the results.", "values": {"filled_shells": {"Pa 6d": {"electrons_per_atom": 2.5, "centre_eV": null, "lower_mark_eV": null, "upper_mark_eV": -2.2}, "Pa 5f": {"electrons_per_atom": 1.9, "centre_eV": -1.09, "lower_mark_eV": -2.9, "upper_mark_eV": -0.4}, "Pu 6d": {"electrons_per_atom": 1.9, "centre_eV": null, "lower_mark_eV": null, "upper_mark_eV": -2.3}, "Pu 5f": {"electrons_per_atom": 5.5, "centre_eV": -0.91, "lower_mark_eV": -1.9, "upper_mark_eV": -0.3}, "Te 5s": {"electrons_per_atom": 1.6, "centre_eV": -11.39, "lower_mark_eV": -11.7, "upper_mark_eV": -10.6}, "Te 5p": {"electrons_per_atom": 4.6, "centre_eV": -2.99, "lower_mark_eV": -4.2, "upper_mark_eV": -2.1}}, "states_at_the_fermi_level_per_eV_per_atom": 0.74, "mean_states_per_eV_per_atom_in_ranges_from_the_fermi_level": {"−1.5 to 0 eV": 0.67, "−0.3 to 0 eV": 0.28, "0 to 0.3 eV": 0.33, "0 to 1.5 eV": 1.04}, "shares_at_the_fermi_level_percent": {"Pu 5f": 92, "Pa 5f": 4, "Pu 6d": 2, "Te 5p": 1, "Pa 6d": 1, "the rest": 1}, "states_at_the_fermi_level_per_eV_per_atom_of_its_element": {"Pa 6d": 0.069, "Pa 5f": 0.37, "Pu 6d": 0.068, "Pu 5f": 4.08, "Te 5s": 0.002, "Te 5p": 0.022}}, "structure": {"cell": {"a": 7.8, "b": 13.552, "c": 7.834, "beta": 109.5}, "sites": [["Na", "2a", 0, 0, 0], ["Na", "4g", 0, 0.3316, 0], ["Pa", "2d", 0, 0.5, 0.5], ["Pu", "4h", 0, 0.1669, 0.5], ["Te", "4i", 0.2532, 0, 0.7398], ["Te", "8j", 0.2432, 0.337, 0.7412]], "relaxed_in": "r²SCAN+rVV10", "starting_structure": "a calculated one from the Alexandria database"}, "ground_state": {"method": "r²SCAN+rVV10", "program": "our DFT code", "energy_above_hull_meV_per_atom": 0, "magnetic_order": "ferromagnetic"}, "notes_on_the_results": {"notes": ["Part of Pa 6d lies far down, among the s bands, which pull its lower mark down to −11.0 eV, and can pull its centre too, which comes out at −4.12 eV, so neither is given as a value.", "Part of Pu 6d lies far down, among the s bands, which pull its lower mark down to −11.4 eV, and can pull its centre too, which comes out at −4.40 eV, so neither is given as a value.", "Within 1.5 eV of the Fermi level the density of states, per eV and atom and averaged over about 0.1 eV, is highest (2.51) at +1.25 eV. It stays above half of that from +1.07 to +1.43 eV. Unaveraged, it is under 0.002, as in a gap or a very light band, from about −0.93 to −0.58 eV.", "The remaining notes are on the crystal's structure and ground state.", "The ground state's moments on protactinium and plutonium are the spins alone, without the orbital moments that spin–orbit coupling brings. The real moments on protactinium and plutonium, and their order, may be quite different, and in many such metals they vanish."]}, "run_times": {"this_property": ["Our DFT code, r²SCAN+rVV10 single point with density of states (12 atoms, 180 k-points, 900-point k-mesh for the density of states, spin-polarised): 8.8 min on 16 vCPUs (AMD EPYC).", "Our DFT code, r²SCAN+rVV10 single point with density of states (12 atoms, 180 k-points, 900-point k-mesh for the density of states, spin-polarised): 9.8 min on 32 vCPUs (Intel Xeon).", "Together these used 7.5 vCPU-hours."]}}